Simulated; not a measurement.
{"material": "amorphous SiO₂/largely crystalline HfO₂ with an oxide layer of 50% Ce and 50% Yb, at 3.6×10¹⁴ cations/cm²", "family": "thinner and thicker dipole layers between amorphous silica and largely crystalline hafnia", "design": {"dopant": "Ce", "codopant": "Yb", "share": 50, "cations": 4}, "added_cations_1e14_per_cm2": {"Ce": 1.81, "Yb": 1.81}, "method": "Learned potentials made this structure. NEP89 quenched the two films, and PET-MAD relaxed them, and then, with every mass set to 25 u, melted the middle of the stack at 5000 K, held it at 3200 K for 4.5 ps, cooled it to 1400 K in 9 ps and then to 100 K, and relaxed it. r²SCAN in VASP at 420 eV (PAW, Γ point, dipole correction) then relaxed it for up to 12 steps, towards 0.12 eV/Å. Atoms tagged 0 stayed where the potentials put them, and those tagged 2 moved as one body. A threshold shift is the vacuum step of a blank, which is the same stack with a layer of HfO₂, less this stack's. The learned potential is poor for open 4f shells, so it melted Lu in place of Yb, and only the DFT relaxation tells the two apart. There Yb is trivalent, with its 4f electrons held in the core, so their levels are left out of the gap. Our DFT code has no PAW file of Eu, Gd or Yb with 4f in the core, so VASP calculated these cells. The undoped ones are our DFT code's. The blank's layer has as many cations as this one. What HSE06 adds to the blank is taken from a blank with eight. No cell was tested for whether bonds still join the silica to the hafnia.", "check_against_measurements": "At this dose the method failed its check. With La, Al and Y, mean shifts from the blank were 0.165 V off, where predicting no shift gives 0.166, though the three came out in the measured order. From the stack with no layer, which wasn't the check's zero, they were 0.05 V off. The measured values were interpolated or scaled from other doses, and the other elements and quantities are unchecked at this one. No measured shift was compared for Ce. No measured shift was compared for Yb.", "limits": "There is no silicon channel, gate metal or fixed charge, and the layer was put at the interface by hand. The potentials have no explicit long-range electrostatics. PET-MAD's energies favour large dipoles more than r²SCAN's do, so it probably exaggerates differences between layers. The slab's free faces can set its gap. The melt's height is fixed by an assumed volume for each oxide, which the added thickness mostly repeats.", "note": "This is one small glass. Its step scatters from glass to glass by 0.6 to 1.2 V, depending on the layer, so only the mean of many is a prediction. A state's shares are of its weight inside VASP's PAW spheres, and another division would give other shares.", "zero_of_the_shifts": "The blank only adds HfO₂ to HfO₂, which should shift nothing, yet its vacuum step lies 0.21 ± 0.05 V from that of the stack with no layer, for an unknown cause. So the zero of these shifts is unsure by about that much, and those from the blank were mostly more negative than the measured ones.", "threshold_shift_of_all_cells_V": {"mean": -0.228, "standard_error": 0.074, "cells": 122, "mean_from_the_stack_with_no_layer": -0.015}, "left_out_of_the_mean_because": "the gap was under 0.2 eV", "r2SCAN": {"vacuum_step_hafnia_less_silica_eV": -0.467, "slab_gap_eV": 0.063, "highest_filled_state_shares": {"O": 0.94, "Si": 0.0, "Hf": 0.06, "Yb": 0.0, "Ce": 0.0}, "lowest_empty_state_shares": {"O": 0.01, "Si": 0.0, "Hf": 0.0, "Yb": 0.0, "Ce": 0.99}, "threshold_shift_V": -0.616, "largest_force_left_eV_per_angstrom": 0.208, "dopants": {"Ce": {"effective_coordination_number": 4.37, "oxygen_bond_angstrom": 2.247, "share_of_its_oxygens_on_Si": 0.56, "share_of_its_oxygens_on_Hf": 0.56}, "Yb": {"effective_coordination_number": 4.64, "oxygen_bond_angstrom": 2.158, "share_of_its_oxygens_on_Si": 0.89, "share_of_its_oxygens_on_Hf": 0.33}}, "Si_O_Si_bridges": 40, "oxygens_on_one_Si": 18, "O_O_bonds": 0}, "structure_from_the_learned_potentials": {"cell_angstrom": [10.5, 10.5, 28.0], "elements": "O O Si Si Si Si O Si O O O Si O O O O O O O O Si Si Si Si O O O O O O O Si O O O O O O Si O Si O O O Si Si Si Si O O Si Si Si O O O Si O O O O O O Si Si Si O O O O O O Hf O O O Hf O Hf O O Hf Hf O Hf O O O O Hf O Hf Hf O O O O O O O O O O O O O O O O Hf O O Hf Hf O Hf O O O O Hf Hf Hf O Hf Hf Hf Hf O O O O O O Hf O O O O Hf Hf O O Hf O O Yb Ce O O O Ce Yb O O", "tags": "01000011111001110101001001000010001001101101101111101111101100010011000011211122222122212221112211222121211111121222211212121221121122211211212111111111111", "positions_angstrom": [[1.488, 1.186, 6.946], [3.794, 1.388, 9.984], [5.208, 3.607, 6.29], [2.001, 6.512, 8.511], [0.108, 1.765, 7.641], [2.524, 10.424, 6.72], [8.672, 2.233, 10.471], [6.566, 10.448, 12.25], [3.44, 1.205, 12.675], [9.717, 0.091, 14.686], [6.318, 1.485, 11.972], [10.142, 4.735, 7.941], [2.964, 9.984, 8.239], [9.241, 7.953, 10.333], [2.718, 9.144, 11.686], [2.084, 2.987, 17.184], [0.076, 7.246, 5.147], [3.076, 3.845, 11.806], [6.92, 10.474, 6.159], [7.414, 10.244, 13.62], [5.449, 0.636, 6.493], [6.545, 5.991, 6.432], [8.971, 5.504, 12.863], [3.738, 6.014, 6.155], [5.057, 3.62, 7.907], [6.69, 3.82, 9.908], [7.717, 6.801, 5.676], [5.443, 2.107, 5.813], [2.614, 6.814, 5.323], [1.752, 9.341, 5.788], [2.298, 7.41, 9.837], [5.653, 4.68, 8.97], [9.348, 0.839, 7.131], [1.266, 7.563, 7.515], [4.55, 9.224, 9.878], [9.539, 5.99, 7.12], [3.376, 6.123, 7.74], [4.458, 6.966, 11.219], [8.261, 3.776, 10.347], [9.103, 8.836, 6.262], [3.854, 5.392, 11.589], [0.381, 1.78, 9.214], [10.342, 3.314, 7.16], [9.709, 10.341, 10.433], [0.11, 1.113, 15.586], [9.23, 7.217, 6.076], [3.615, 10.114, 12.75], [8.203, 10.08, 15.01], [4.455, 4.826, 10.059], [9.139, 4.495, 9.2], [10.084, 1.436, 10.586], [4.172, 0.146, 9.118], [3.589, 8.166, 10.631], [8.343, 4.487, 11.79], [0.015, 5.764, 12.417], [0.993, 7.51, 13.813], [1.487, 5.95, 13.481], [7.96, 9.428, 8.356], [0.398, 1.774, 11.889], [7.269, 9.674, 10.983], [6.523, 4.466, 5.864], [3.907, 4.44, 5.727], [3.986, 0.092, 5.973], [8.459, 9.338, 9.946], [1.427, 7.761, 5.898], [8.323, 10.082, 6.929], [5.155, 9.671, 12.534], [8.244, 6.951, 12.983], [5.176, 6.732, 5.965], [1.083, 5.178, 8.551], [6.45, 5.825, 8.083], [5.37, 0.556, 8.112], [8.936, 4.153, 16.346], [4.608, 7.997, 17.596], [7.478, 4.254, 21.031], [2.413, 8.14, 18.997], [7.441, 10.404, 18.282], [7.847, 6.039, 16.761], [7.479, 8.035, 22.41], [0.483, 6.788, 20.828], [3.978, 4.26, 21.04], [5.729, 5.371, 21.314], [3.977, 8.038, 22.416], [9.247, 5.74, 19.189], [5.729, 0.126, 21.323], [0.479, 4.259, 21.04], [9.228, 1.489, 22.803], [2.935, 6.04, 14.621], [2.228, 1.494, 22.81], [3.978, 2.79, 22.434], [5.729, 1.491, 22.8], [0.588, 6.473, 18.571], [7.547, 6.626, 18.662], [0.127, 5.046, 17.006], [2.229, 9.186, 22.847], [2.228, 3.938, 22.853], [10.278, 8.163, 18.068], [5.489, 6.905, 14.889], [9.225, 3.934, 22.852], [0.481, 9.513, 21.03], [3.971, 1.541, 20.847], [5.76, 5.549, 18.983], [2.227, 6.744, 22.794], [7.595, 0.296, 16.346], [7.477, 1.536, 20.845], [0.482, 0.372, 16.971], [4.125, 5.073, 16.938], [2.421, 6.11, 12.148], [2.15, 6.637, 17.014], [3.74, 6.435, 18.557], [9.22, 0.108, 19.177], [3.966, 6.789, 20.83], [0.509, 9.874, 18.631], [0.48, 8.036, 22.415], [5.731, 9.182, 22.842], [2.229, 0.132, 21.328], [7.479, 9.509, 21.024], [5.068, 4.924, 12.668], [5.639, 10.483, 19.14], [3.977, 9.513, 21.03], [3.178, 1.737, 16.252], [0.478, 2.789, 22.435], [5.826, 3.846, 17.42], [9.23, 6.739, 22.782], [2.037, 4.701, 16.191], [9.228, 5.37, 21.314], [2.228, 5.376, 21.319], [3.826, 9.634, 18.654], [7.736, 3.446, 17.746], [5.732, 3.936, 22.853], [8.228, 8.509, 15.362], [2.247, 0.226, 19.23], [5.727, 6.742, 22.781], [0.48, 1.541, 20.848], [7.478, 2.787, 22.431], [2.194, 5.353, 19.232], [3.172, 9.537, 14.192], [9.227, 9.179, 22.84], [6.335, 4.199, 15.525], [7.477, 6.818, 14.906], [9.23, 0.126, 21.323], [4.888, 2.189, 17.216], [7.477, 6.783, 20.826], [4.75, 4.953, 14.598], [8.711, 5.038, 14.431], [7.395, 8.497, 18.272], [4.76, 2.628, 11.26], [3.458, 8.092, 15.613], [9.77, 2.483, 15.768], [3.481, 3.333, 14.91], [3.415, 10.231, 16.798], [0.227, 8.132, 11.88], [1.871, 2.654, 13.072], [1.538, 1.421, 14.875], [1.119, 4.53, 14.282]]}, "structure_after_r2SCAN": {"cell_angstrom": [10.5, 10.5, 28.0], "elements": "O O Si Si Si Si O Si O O O Si O O O O O O O O Si Si Si Si O O O O O O O Si O O O O O O Si O Si O O O Si Si Si Si O O Si Si Si O O O Si O O O O O O Si Si Si O O O O O O Hf O O O Hf O Hf O O Hf Hf O Hf O O O O Hf O Hf Hf O O O O O O O O O O O O O O O O Hf O O Hf Hf O Hf O O O O Hf Hf Hf O Hf Hf Hf Hf O O O O O O Hf O O O O Hf Hf O O Hf O O Yb Ce O O O Ce Yb O O", "tags": "01000011111001110101001001000010001001101101101111101111101100010011000011211122222122212221112211222121211111121222211212121221121122211211212111111111111", "positions_angstrom": [[1.488, 1.186, 6.946], [3.78, 1.374, 9.994], [5.208, 3.607, 6.29], [2.001, 6.512, 8.511], [0.108, 1.765, 7.641], [2.524, 10.424, 6.72], [8.714, 2.244, 10.498], [6.552, 10.512, 12.254], [3.387, 1.217, 12.688], [9.561, 0.237, 14.848], [6.298, 1.525, 11.875], [10.142, 4.735, 7.941], [2.964, 9.984, 8.239], [9.245, 7.961, 10.327], [2.714, 9.147, 11.705], [1.977, 3.07, 17.288], [0.076, 7.246, 5.147], [3.004, 3.877, 11.838], [6.92, 10.474, 6.159], [7.298, 10.432, 13.693], [5.449, 0.636, 6.493], [6.545, 5.991, 6.432], [8.883, 5.515, 12.918], [3.738, 6.014, 6.155], [5.057, 3.62, 7.907], [6.712, 3.818, 9.881], [7.717, 6.801, 5.676], [5.443, 2.107, 5.813], [2.614, 6.814, 5.323], [1.752, 9.341, 5.788], [2.276, 7.42, 9.848], [5.653, 4.68, 8.97], [9.348, 0.839, 7.131], [1.266, 7.563, 7.515], [4.546, 9.215, 9.869], [9.539, 5.99, 7.12], [3.376, 6.123, 7.74], [4.416, 6.966, 11.248], [8.268, 3.777, 10.36], [9.103, 8.836, 6.262], [3.809, 5.403, 11.632], [0.396, 1.778, 9.211], [10.342, 3.314, 7.16], [9.739, 10.335, 10.419], [0.001, 1.232, 15.717], [9.23, 7.217, 6.076], [3.608, 10.127, 12.779], [8.052, 10.19, 15.095], [4.475, 4.823, 10.102], [9.159, 4.506, 9.222], [10.12, 1.435, 10.592], [4.172, 0.146, 9.118], [3.586, 8.178, 10.64], [8.32, 4.492, 11.808], [-0.06, 5.792, 12.46], [0.92, 7.558, 13.777], [1.462, 5.972, 13.548], [7.96, 9.428, 8.356], [0.448, 1.746, 11.897], [7.316, 9.7, 11.041], [6.523, 4.466, 5.864], [3.907, 4.44, 5.727], [3.986, 0.092, 5.973], [8.458, 9.372, 9.95], [1.427, 7.761, 5.898], [8.323, 10.082, 6.929], [5.143, 9.716, 12.511], [8.142, 6.954, 13.018], [5.176, 6.732, 5.965], [1.083, 5.178, 8.551], [6.45, 5.825, 8.083], [5.37, 0.556, 8.112], [8.817, 4.273, 16.463], [4.52, 8.032, 17.694], [7.343, 4.293, 21.104], [2.369, 8.14, 19.124], [7.292, 10.394, 18.399], [7.766, 6.149, 16.809], [7.343, 8.074, 22.483], [0.348, 6.827, 20.902], [3.843, 4.299, 21.114], [5.594, 5.41, 21.388], [3.841, 8.077, 22.489], [9.146, 5.842, 19.267], [5.593, 0.166, 21.396], [0.343, 4.298, 21.114], [9.093, 1.528, 22.876], [2.839, 6.091, 14.684], [2.092, 1.533, 22.883], [3.843, 2.829, 22.507], [5.593, 1.53, 22.874], [0.478, 6.576, 18.661], [7.414, 6.629, 18.753], [0.029, 5.178, 17.076], [2.093, 9.225, 22.92], [2.093, 3.978, 22.927], [10.261, 8.289, 18.124], [5.407, 6.926, 14.993], [9.089, 3.973, 22.925], [0.346, 9.552, 21.104], [3.835, 1.58, 20.92], [5.614, 5.58, 19.07], [2.092, 6.783, 22.867], [7.408, 0.313, 16.464], [7.342, 1.575, 20.918], [0.399, 0.503, 17.096], [4.017, 5.132, 16.991], [2.354, 6.152, 12.178], [2.078, 6.719, 17.09], [3.62, 6.483, 18.675], [9.054, 0.164, 19.272], [3.831, 6.828, 20.903], [0.354, 10.016, 18.747], [0.345, 8.075, 22.488], [5.595, 9.221, 22.915], [2.093, 0.171, 21.401], [7.343, 9.548, 21.097], [4.965, 4.963, 12.778], [5.502, 10.488, 19.244], [3.841, 9.552, 21.104], [3.058, 1.792, 16.391], [0.343, 2.828, 22.508], [5.685, 3.898, 17.534], [9.094, 6.778, 22.855], [1.919, 4.768, 16.295], [9.093, 5.409, 21.387], [2.093, 5.415, 21.392], [3.699, 9.656, 18.764], [7.607, 3.617, 17.872], [5.596, 3.975, 22.926], [8.083, 8.598, 15.348], [2.132, 0.249, 19.314], [5.591, 6.781, 22.854], [0.345, 1.58, 20.921], [7.343, 2.826, 22.504], [2.062, 5.417, 19.302], [3.196, 9.55, 14.233], [9.092, 9.218, 22.913], [6.227, 4.228, 15.64], [7.395, 6.88, 14.951], [9.094, 0.165, 21.397], [4.755, 2.231, 17.361], [7.341, 6.822, 20.9], [4.652, 4.962, 14.713], [8.632, 5.076, 14.495], [7.3, 8.497, 18.377], [4.695, 2.648, 11.268], [3.427, 8.129, 15.739], [9.696, 2.612, 15.953], [3.393, 3.34, 15.006], [3.285, 10.242, 16.888], [0.295, 8.011, 11.78], [1.84, 2.659, 13.155], [1.43, 1.492, 14.974], [1.054, 4.569, 14.341]]}, "run_times": ["melt and quench of 2 cells with the learned potential PET-MAD, 64 runs (155 atoms): 1,972 to 4,486 s each on 4 vCPUs (AMD EPYC, Intel Xeon).", "r²SCAN relaxation in VASP, 128 runs (155 atoms): 1,279 to 12,850 s each on 16 vCPUs (AMD EPYC, Intel Xeon).", "HSE06 single point in VASP, 4 runs (155 atoms): 1,274 to 2,523 s each on 16 vCPUs (AMD EPYC, Intel Xeon)."]}